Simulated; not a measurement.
{"formula": "CoHfF6", "space_group": "R-3m", "property": "refractive index and optical absorption", "method": {"name": "r²SCAN+U by independent particles, moved to HSE06's gap, without excitons, local fields, phonons or spin–orbit coupling", "program": "dft", "known_error": "We have no test on magnets, and in our tests on 54 other crystals with direct gaps over 1.2 eV, it missed the refractive index measured below the gap by 3% on average."}, "notes": ["In a magnet one shift for all transitions is crude, and those within an ion's own shell, which colour many such crystals, are missing.", "The onsets share the error of HSE06's gap. In our tests on 44 magnetic insulators of 3d metals, HSE06 missed the measured gap, mostly an edge of absorption, by 0.7 eV on average, and was usually too wide.", "The remaining notes are on the crystal's structure and ground state.", "In our tests on five chlorides and bromides, the gap in r²SCAN with a U was up to 1.5 eV too narrow. We have tested no fluoride, whose gap may be several eV too narrow.", "r²SCAN+U can choose the wrong magnetic order, or give one to a crystal that really has none.", "With a U, an order of the d orbitals can distort a crystal far more than it really does."], "structure": {"cell": {"a": 5.731, "c": 13.81}, "sites": [["Co", "3a", 0, 0, 0], ["Hf", "3b", 0, 0, 0.5], ["F", "18h", 0.1645, 0.8355, 0.5835]], "relaxed_in": "r²SCAN+U (U = 2.3 eV on Co)", "starting_structure": "a calculated one, made by putting other elements into a structure from the Materials Project or the Crystallography Open Database and relaxing it with the learned potential PET-OMat"}, "values": {"refractive_index_at_long_wavelengths": 1.44, "electronic_permittivity": 2.08, "refractive_index_at_589_nm": 1.45, "birefringence_at_long_wavelengths": 0.004, "birefringence_at_589_nm": 0.004, "abbe_number": 73, "onset_of_direct_absorption_at_1_per_μm_eV": 7.08, "onset_above_band_gap_eV": 1.94, "onset_of_direct_absorption_at_10_per_μm_eV": 7.16, "direct_absorption_at_589_nm_per_μm": 0, "efficiency_of_an_ideal_solar_cell_0.5_μm_thick_by_direct_absorption_percent": 0.0}, "ground_state": {"method": "r²SCAN+U", "program": "dft", "energy_above_hull_meV_per_atom": 19, "magnetic_order": "antiferromagnetic"}, "notes_on_the_results": {"notes": ["Every transition is moved up by 1.13 eV, which makes the least direct gap 5.23 eV, as in HSE06. The band gap in HSE06 is 5.15 eV, and without phonons nothing is absorbed between the two.", "The transition across r²SCAN+U's least direct gap is forbidden or nearly so: its Kane energy 2|p|²/m is under 0.01 eV. No transition at that point up to 3.0 eV higher has a mean Kane energy of 1 eV.", "Direct absorption that is under 1 per μm, but can still matter in a thick piece, begins at the least direct gap of 5.23 eV.", "Some polarisation reaches 1 per μm at 5.25 eV, and each has done so by 6.84 eV. But they don't all reach it at once until 7.13 eV. By axis, it is first reached at 7.08 eV across c and 5.27 eV along c.", "Up to 12 eV, the mean ε₂, smoothed by 0.1 eV, has 5 peaks, of which the lowest in energy and the most prominent are 0.78 at 7.2 eV, 0.33 at 7.7 eV, 0.71 at 8.8 eV and 4.7 at 10.4 eV.", "The remaining notes are on the crystal's structure and ground state.", "The crystal's relaxation began in space group Fm-3m with 8 atoms in the primitive cell, and didn't keep that symmetry."]}, "run_times": {"this_property": ["HSE06 single point with band energies (16 atoms, 24 k-points, bands at 4 k-points, spin-polarised): 79 s on 16 vCPUs (AMD EPYC).", "r²SCAN+U single point with independent-particle optics (16 atoms, 200 k-points, 159 bands, k·p interpolation between the k-points, spin-polarised): 1.8 min on 16 vCPUs (AMD EPYC).", "r²SCAN+U single point with independent-particle optics (16 atoms, 200 k-points, 1 k-point for the optics, 50 empty bands, spin-polarised): 59 s on 16 vCPUs (AMD EPYC).", "Together these used 65 vCPU-minutes."]}}